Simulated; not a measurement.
{"material": "amorphous Ge₆₁Ti₃₉ oxide", "family": "optical oxide films and glasses", "design": {"base": "Ti", "second": "Ge", "second_percent": 61, "third": null, "third_percent": 0, "fourth": null, "fourth_percent": 0}, "nominal_atomic_percent": {"Ge": 20.33, "O": 66.67, "Ti": 13.0}, "method": "One cell of this glass, which learned potentials quenched from the melt and DFT then relaxed. One cell's values scatter about the glass's. Springs kept the hot anions from pairing. So fast a quench leaves more disorder than a real glass has, and the composition may really crystallise or unmix. VASP then calculated the cells in r²SCAN+rVV10 at one k-point, without spin. A cell counts as relaxed if no force is over 0.15 eV/Å. A learned potential proposes how the ions follow a strain or a field, and directions in which it slides are pinned. That can leave one cell's modulus a fifth too high. The moduli are Voigt's averages, an upper bound. Neighbours are counted within 1.32 times the cation's usual distance to its three nearest anions, and their means are over the cations. The mean bond length averages each kind of bond's median. The formation energy is from the elements' crystals and molecules, whose runs had their own cutoff and k-meshes, with no correction. The electrons' responses are plain r²SCAN's. The spectrum is of independent electrons on a finer mesh, with the empty bands raised by HSE06's shift. Tauc's line is fitted where α is 30,000 to 200,000 per cm, and no gap is given where it ends well below the cells' lowest transitions. The index is at 633 nm, from ε∞ in a finite field, with that spectrum's dispersion.", "check_against_measurements": {"summary": "Against measurements on dense films and bulk glasses of oxides and oxynitrides, this method's mean error, and its root-mean-square error in a change, were: density 1% low and 5% (45 cases); Young's modulus 18% low and 21% (29 cases); index 1% high and 3% (34 cases); dielectric constant κ 3% low and 37% (76 cases); Tauc gap 13% low and 23% (31 cases, and 1 with no value). Over amorphous materials of all sorts, they were 1% high and 2% for 50 bond lengths, and 1% high and 13% for 53 coordination numbers. No formation energy or thermal conductivity was compared.", "properties": {"density": {"bar": "met", "least_change_taken_as_resolved": "12%"}, "Young's modulus": {"bar": "missed, with an error in a change of 21% (23% among films), against a bar of 11% and 64% for predicting no change", "least_change_taken_as_resolved": "26%"}, "refractive index": {"bar": "missed, with an error in a change of 4.1% among films, against a bar of 3.5% and 19% for predicting no change", "least_change_taken_as_resolved": "7%"}, "dielectric constant κ": {"bar": "missed, with an error in a change of 37% (45% among films), against a bar of 15% and 90% for predicting no change", "least_change_taken_as_resolved": "57%"}, "Tauc gap": {"bar": "missed, with an error in a change of 23%, against a bar of 9% and 39% for predicting no change", "least_change_taken_as_resolved": "26%"}, "mean bond length": {"bar": "missed, with an error in a change of 2.7% among films, against a bar of 2% and 22% for predicting no change", "least_change_taken_as_resolved": "4%"}, "mean coordination number": {"bar": "missed, with an error in a change of 13% (15% among films), against a bar of 10% and 69% for predicting no change", "least_change_taken_as_resolved": "17%"}}}, "atoms_in_the_cell": {"Ge": 21, "O": 68, "Ti": 13}, "density_g_per_cm3": 3.619, "youngs_modulus_gpa": 58.771, "mean_coordination": 4.5, "mean_bond_length_angstrom": 1.802, "formation_energy_ev_per_atom": -2.305, "static_dielectric_constant": 9.777, "refractive_index": 1.844, "tauc_gap_ev": 4.677, "bulk_modulus_gpa": 39.099, "shear_modulus_gpa": 23.518, "electronic_dielectric_constant": 3.284, "hse06_gap_between_levels_at_gamma_ev": 4.666, "failures": [], "structure_from_the_learned_potential": {"cubic_cell_side_angstrom": 11.467, "positions_angstrom": {"Ge": [[1.875, 2.602, 3.521], [4.244, 6.978, 2.256], [8.731, 7.524, 0.486], [4.987, 8.944, 3.956], [7.549, 11.365, 6.806], [1.676, 10.332, 0.183], [5.658, 7.155, 10.987], [0.15, 1.235, 1.317], [9.676, 6.419, 5.751], [7.736, 7.406, 3.556], [10.343, 1.654, 8.729], [2.043, 0.054, 5.07], [4.379, 3.89, 2.914], [8.951, 4.211, 7.493], [6.921, 2.838, 1.378], [7.295, 8.184, 6.635], [1.912, 2.776, 8.854], [9.019, 5.046, 2.374], [4.623, 9.991, 9.985], [10.707, 10.983, 6.409], [10.418, 6.398, 9.504]], "O": [[1.391, 9.174, 1.431], [3.482, 8.37, 3.057], [0.478, 1.723, 2.969], [10.332, 0.01, 1.209], [3.672, 5.513, 2.926], [2.598, 1.734, 4.883], [10.144, 5.175, 8.302], [9.439, 2.537, 7.524], [2.264, 3.307, 7.24], [9.105, 11.46, 6.018], [9.572, 9.875, 9.281], [8.492, 3.569, 1.59], [8.29, 8.437, 2.243], [11.419, 7.649, 8.735], [2.615, 1.14, 8.948], [11.432, 5.517, 10.6], [4.523, 8.914, 5.603], [4.658, 4.551, 7.192], [0.183, 2.697, 9.204], [9.622, 9.118, 0.481], [1.647, 0.527, 0.706], [1.662, 8.936, 5.478], [9.649, 6.239, 1.25], [6.826, 2.239, 11.203], [9.355, 1.093, 10.059], [1.262, 4.867, 1.461], [11.11, 0.208, 8.027], [5.227, 0.178, 9.742], [6.096, 7.084, 7.243], [9.381, 7.248, 4.273], [9.015, 4.787, 5.84], [1.567, 9.528, 8.049], [8.791, 7.353, 6.981], [7.052, 6.938, 0.507], [7.583, 5.679, 3.188], [10.464, 4.766, 3.296], [9.016, 7.121, 10.209], [5.415, 5.956, 9.774], [3.156, 2.769, 2.327], [3.22, 9.879, 10.985], [11.396, 6.482, 6.002], [8.454, 10.926, 3.277], [7.692, 10.943, 11.038], [5.765, 7.542, 3.074], [11.021, 9.565, 3.342], [6.658, 1.589, 2.574], [2.301, 3.722, 10.268], [5.64, 3.995, 1.715], [2.288, 10.639, 3.622], [5.791, 8.787, 10.359], [10.809, 9.301, 6.829], [3.013, 11.117, 6.483], [5.55, 10.398, 3.226], [1.561, 4.172, 4.206], [1.066, 7.141, 3.339], [0.303, 10.271, 10.522], [7.14, 9.745, 7.359], [11.306, 2.689, 0.431], [4.201, 9.901, 8.267], [4.636, 3.539, 4.598], [6.588, 0.398, 5.434], [7.323, 0.872, 8.218], [4.637, 1.788, 7.112], [7.052, 8.436, 4.883], [2.548, 7.399, 7.227], [4.231, 7.037, 0.541], [0.33, 0.286, 5.34], [7.368, 4.465, 8.155]], "Ti": [[5.886, 5.504, 8.087], [6.843, 0.15, 3.645], [7.128, 0.84, 10.07], [3.93, 0.426, 7.999], [11.441, 9.556, 8.814], [3.162, 9.053, 6.828], [9.545, 10.686, 10.8], [9.649, 9.946, 2.326], [3.864, 3.229, 6.272], [1.382, 8.971, 3.249], [0.715, 5.39, 3.108], [0.826, 4.136, 11.333], [0.816, 7.867, 6.754]]}}, "structure_relaxed_by_dft": {"cubic_cell_side_angstrom": 11.407, "positions_angstrom": {"Ge": [[1.874, 2.585, 3.511], [4.206, 6.938, 2.251], [8.681, 7.479, 0.5], [4.97, 8.913, 3.941], [7.494, 11.329, 6.749], [1.677, 10.283, 0.186], [5.626, 7.073, 10.934], [0.144, 1.243, 1.314], [9.615, 6.389, 5.709], [7.663, 7.366, 3.528], [10.283, 1.638, 8.666], [2.072, 0.042, 5.059], [4.366, 3.867, 2.884], [8.871, 4.171, 7.43], [6.882, 2.856, 1.34], [7.246, 8.158, 6.614], [1.906, 2.762, 8.82], [8.99, 5.007, 2.378], [4.637, 9.927, 9.956], [10.65, 10.914, 6.341], [10.347, 6.359, 9.443]], "O": [[1.359, 9.122, 1.426], [3.454, 8.328, 3.059], [0.463, 1.716, 2.974], [10.278, 0.006, 1.193], [3.64, 5.483, 2.949], [2.623, 1.729, 4.874], [10.067, 5.124, 8.254], [9.388, 2.502, 7.44], [2.226, 3.272, 7.196], [9.05, 11.402, 5.953], [9.512, 9.803, 9.222], [8.474, 3.534, 1.574], [8.23, 8.397, 2.208], [11.358, 7.595, 8.661], [2.615, 1.127, 8.925], [11.385, 5.511, 10.548], [4.512, 8.881, 5.589], [4.572, 4.56, 7.115], [0.177, 2.671, 9.162], [9.603, 9.066, 0.482], [1.645, 0.544, 0.697], [1.661, 8.908, 5.441], [9.627, 6.206, 1.262], [6.797, 2.268, 11.1], [9.3, 1.081, 10.007], [1.278, 4.856, 1.495], [11.044, 0.181, 7.973], [5.228, 0.175, 9.701], [6.04, 7.055, 7.21], [9.32, 7.243, 4.241], [8.929, 4.765, 5.782], [1.574, 9.462, 7.996], [8.741, 7.315, 6.96], [7.013, 6.832, 0.52], [7.543, 5.625, 3.19], [10.426, 4.725, 3.32], [8.947, 7.085, 10.156], [5.343, 5.88, 9.723], [3.14, 2.74, 2.295], [3.232, 9.822, 10.956], [11.342, 6.418, 5.945], [8.393, 10.884, 3.243], [7.648, 10.884, 11.007], [5.738, 7.499, 3.052], [10.964, 9.551, 3.382], [6.572, 1.611, 2.528], [2.299, 3.709, 10.237], [5.601, 4.022, 1.656], [2.323, 10.6, 3.59], [5.8, 8.71, 10.311], [10.752, 9.233, 6.767], [3.036, 11.047, 6.472], [5.513, 10.349, 3.156], [1.585, 4.148, 4.234], [1.056, 7.123, 3.356], [0.313, 10.225, 10.448], [7.096, 9.72, 7.349], [11.238, 2.701, 0.432], [4.206, 9.83, 8.242], [4.655, 3.499, 4.559], [6.511, 0.4, 5.385], [7.282, 0.906, 8.158], [4.617, 1.808, 7.095], [6.999, 8.422, 4.859], [2.542, 7.323, 7.179], [4.184, 7.003, 0.534], [0.361, 0.308, 5.324], [7.286, 4.408, 8.098]], "Ti": [[5.815, 5.464, 8.026], [6.778, 0.172, 3.592], [7.118, 0.846, 10.012], [3.947, 0.433, 7.981], [11.374, 9.503, 8.753], [3.164, 8.99, 6.826], [9.486, 10.617, 10.748], [9.605, 9.898, 2.33], [3.817, 3.205, 6.208], [1.379, 8.939, 3.255], [0.727, 5.368, 3.143], [0.837, 4.144, 11.302], [0.825, 7.802, 6.702]]}}, "run_times": ["melt and quench on the learned potential PET-MAD-S 1.6 (with VASP's single points, to correct its pressure), 6 runs (99 to 102 atoms): 5,561 to 8,067 s each on 4 vCPUs (Intel Xeon).", "r²SCAN+rVV10 relaxation in VASP, 6 runs (99 to 102 atoms): 978 to 2,380 s each on 16 vCPUs (AMD EPYC).", "r²SCAN response to a field in VASP, 4 runs (99 to 102 atoms): 3,128 to 4,777 s each on 16 vCPUs (AMD EPYC, Intel Xeon).", "r²SCAN+rVV10 force constants in VASP, 4 runs (99 to 102 atoms): 1,084 to 1,682 s each on 16 vCPUs (AMD EPYC, Intel Xeon).", "r²SCAN+rVV10 elastic constants in VASP, 6 runs (99 to 102 atoms): 1,859 to 3,529 s each on 16 vCPUs (AMD EPYC, Intel Xeon).", "HSE06 levels in VASP, 4 runs (99 to 102 atoms): 279 to 419 s each on 16 vCPUs (AMD EPYC).", "r²SCAN optical spectrum in VASP, 4 runs (99 to 102 atoms): 556 to 1,495 s each on 16 vCPUs (AMD EPYC, Intel Xeon).", "r²SCAN response to a field in VASP (again, by damped steps, as the Born charges had missed their sum rule) (102 atoms): 4,621 s on 16 vCPUs (AMD EPYC)."]}